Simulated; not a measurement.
{"formula": "TmPtSb", "space_group": "F-43m", "property": "band gap", "method": {"name": "HSE06, without phonons or spin–orbit coupling", "program": "our DFT code", "known_error": "We have no test on a narrow gap among heavy atoms with 4f electrons in the core, and in our tests on 56 compounds of Tl, Pb or Bi, HSE06 without spin–orbit coupling missed the measured gap by 0.5 eV on average, and was usually too wide."}, "notes": ["Real 4f levels can lie within the gap, and absorb light below it.", "The remaining notes are on the crystal's structure and ground state.", "Tm is calculated as trivalent, with its 4f electrons held in the core, so their moment and levels are left out. Its PAW file is pslibrary's, regenerated with an added f projector that was set by agreement with VASP.", "The ground state's band edges weren't searched for again with spin–orbit coupling, so its gap with that may be too wide. The ground state's two gaps alone don't show whether spin–orbit coupling has inverted the bands.", "The ground state's values with spin–orbit coupling are our DFT code's without it, plus the changes that VASP finds in r²SCAN, since our DFT code can't add it with our PAW files that hold 4f electrons in the core."], "caution": "Some of these results are doubtful; see the notes after them.", "structure": {"cell": {"a": 6.511}, "sites": [["Tm", "4a", 0, 0, 0], ["Pt", "4c", 0.25, 0.25, 0.25], ["Sb", "4b", 0.5, 0.5, 0.5]], "relaxed_in": "r²SCAN", "starting_structure": "a calculated one from the Materials Project"}, "values": {"band_gap_eV": 0.61, "gap_type": "direct", "valence_top_at": "Γ", "conduction_bottom_at": "Γ", "least_direct_gap_eV": 0.61, "band_gap_with_spin_orbit_eV": null}, "ground_state": {"method": "r²SCAN", "program": "our DFT code", "energy_above_hull_meV_per_atom": 0, "band_gap_eV": 0.29, "band_gap_with_spin_orbit_eV": 0.06, "magnetic_order_without_4f_moments": "none"}, "notes_on_the_results": {"notes": ["The gap with spin–orbit coupling isn't calculated, since our PAW files with 4f electrons in the core are only scalar-relativistic. The change that VASP finds in the ground state's gap can't stand in for it, since that gap is closed or may be inverted.", "Spin–orbit coupling, which is left out, may narrow this gap, or close or invert one so narrow."]}, "run_times": {"this_property": ["Our DFT code, HSE06 single point (3 atoms, 6×6×6 k-mesh): 10 s on 16 vCPUs (AMD EPYC).", "Our DFT code, HSE06 single point with band energies (3 atoms, 6×6×6 k-mesh, bands at 2 k-points): 23 s on 16 vCPUs (AMD EPYC).", "Together these used 8.8 vCPU-minutes."]}}